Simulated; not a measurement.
{"material": "amorphous SiO₂/largely crystalline HfO₂ with an oxide layer of Sn, at 10.9×10¹⁴ cations/cm²", "family": "thinner and thicker dipole layers between amorphous silica and largely crystalline hafnia", "design": {"dopant": "Sn", "codopant": null, "share": 50, "cations": 12}, "added_cations_1e14_per_cm2": {"Sn": 10.88}, "method": "Learned potentials made this structure. NEP89 quenched the two films, and PET-MAD relaxed them, and then, with every mass set to 25 u, melted the middle of the stack at 5000 K, held it at 3200 K for 4.5 ps, cooled it to 1400 K in 9 ps and then to 100 K, and relaxed it. r²SCAN at 500 eV (PAW, Γ point, dipole correction) then relaxed it for up to 12 steps, towards 0.12 eV/Å. Atoms tagged 0 stayed where the potentials put them, and those tagged 2 moved as one body. The undoped stacks' and crystalline oxides' values were calculated beforehand in the DFT code, with the same PAW files. A threshold shift is the vacuum step of a blank, which is the same stack with a layer of HfO₂, less this stack's. The blank's layer has as many cations as this one. What HSE06 adds to the blank is taken from a blank with eight. No cell was tested for whether bonds still join the silica to the hafnia.", "check_against_measurements": "At this dose the method failed its check. With La, Al and Y, mean shifts from the blank were 0.37 V off, where predicting no shift gives 0.29, though the three came out in the measured order. From the stack with no layer, which wasn't the check's zero, they were 0.20 V off. The measured values were interpolated or scaled from other doses, and the other elements and quantities are unchecked at this one. No measured shift was compared for Sn.", "limits": "There is no silicon channel, gate metal or fixed charge, and the layer was put at the interface by hand. The potentials have no explicit long-range electrostatics. PET-MAD's energies favour large dipoles more than r²SCAN's do, so it probably exaggerates differences between layers. The slab's free faces can set its gap. The melt's height is fixed by an assumed volume for each oxide, which the added thickness mostly repeats.", "note": "This is one small glass. Its step scatters from glass to glass by 0.6 to 1.2 V, depending on the layer, so only the mean of many is a prediction. A state's shares are as the DFT code divides it among the atoms, and another division would give other shares.", "zero_of_the_shifts": "The blank only adds HfO₂ to HfO₂, which should shift nothing, yet its vacuum step lies 0.41 ± 0.05 V from that of the stack with no layer, for an unknown cause. So the zero of these shifts is unsure by about that much, and those from the blank were mostly more negative than the measured ones.", "threshold_shift_of_all_cells_V": {"mean": 0.073, "standard_error": 0.07, "cells": 122, "mean_from_the_stack_with_no_layer": 0.473}, "left_out_of_the_mean_because": "the gap was under 0.2 eV", "r2SCAN": {"vacuum_step_hafnia_less_silica_eV": -1.985, "slab_gap_eV": 0.039, "highest_filled_state_shares": {"O": 0.89, "Si": 0.0, "Hf": 0.04, "Sn": 0.07}, "lowest_empty_state_shares": {"O": 0.78, "Si": 0.0, "Hf": 0.03, "Sn": 0.19}, "threshold_shift_V": -0.06, "largest_force_left_eV_per_angstrom": 0.093, "dopants": {"Sn": {"effective_coordination_number": 4.99, "oxygen_bond_angstrom": 2.04, "share_of_its_oxygens_on_Si": 0.31, "share_of_its_oxygens_on_Hf": 0.52}}, "Si_O_Si_bridges": 41, "oxygens_on_one_Si": 14, "O_O_bonds": 0}, "structure_from_the_learned_potentials": {"cell_angstrom": [10.5, 10.5, 31.0], "elements": "O O O O Si O O Si O O O Si O O Si O O Si O O O O O O O O O O Si O Si O Si O O Si O Si O O O O Si O Si O O Si O O Si Si Si O O Si O O O O O Si Si O Si Si O Si Si Si O O O O O O O O O O Hf Hf Hf Hf Hf O Hf O O Hf Hf O O O O O O O O Hf O O O Hf Hf O Hf O O Hf Hf O Hf O O Hf O O O O O O Hf O O Hf Hf Hf O O Hf Hf Hf O Hf O O O O O O O O O Sn Sn O O Sn O Sn O O O O Sn Sn O Sn Sn O O O O Sn Sn O O O Sn Sn O O O O O O O O O", "tags": "010000101011000010001100101101100111011101101010101010001111111000110110212121212221211122121222221122121221111222212111122112112111222211111221111111111111111111111111111111111111", "positions_angstrom": [[1.927, 1.31, 7.82], [9.141, 0.238, 12.246], [3.949, 4.829, 6.048], [0.362, 1.265, 5.699], [1.901, 1.433, 6.187], [4.692, 8.739, 5.564], [6.549, 6.529, 12.285], [2.369, 4.428, 6.178], [10.446, 1.688, 16.794], [0.579, 6.617, 7.622], [0.686, 5.78, 12.353], [5.422, 5.438, 11.798], [9.398, 4.539, 7.399], [5.057, 4.369, 8.249], [8.849, 8.543, 6.244], [2.846, 0.21, 5.672], [0.861, 9.075, 12.342], [0.757, 1.27, 8.936], [10.086, 7.746, 5.523], [2.122, 8.178, 6.043], [1.797, 1.115, 12.386], [8.746, 5.185, 11.592], [7.41, 8.107, 5.611], [7.438, 3.297, 8.625], [5.102, 2.558, 9.963], [5.612, 6.641, 6.858], [4.869, 7.995, 9.783], [4.072, 6.289, 11.497], [5.364, 5.053, 6.818], [0.065, 3.319, 11.917], [3.579, 3.771, 13.334], [6.166, 9.104, 7.682], [8.04, 3.655, 7.148], [2.678, 3.516, 11.989], [0.126, 5.036, 9.753], [8.909, 8.342, 9.42], [9.86, 1.13, 8.131], [10.45, 0.608, 17.957], [7.087, 1.315, 10.931], [1.208, 2.386, 9.993], [2.357, 2.89, 5.625], [8.42, 9.839, 9.797], [8.073, 6.658, 11.67], [6.804, 4.389, 6.337], [1.456, 2.489, 11.615], [1.598, 4.3, 7.634], [2.422, 8.243, 10.505], [5.981, 8.136, 6.375], [4.735, 1.063, 12.131], [1.528, 5.65, 5.424], [5.469, 1.195, 10.727], [9.491, 1.085, 6.544], [6.019, 3.72, 9.36], [8.904, 10.156, 6.092], [3.611, 9.394, 7.87], [0.962, 7.053, 6.105], [5.059, 4.249, 12.84], [10.372, 8.091, 10.052], [7.981, 7.229, 10.144], [0.943, 10.392, 9.83], [6.194, 4.817, 10.519], [7.942, 10.482, 11.214], [3.872, 7.854, 11.078], [8.875, 8.168, 7.818], [4.966, 9.235, 8.761], [0.256, 5.11, 8.137], [4.221, 8.819, 12.351], [10.305, 4.826, 11.356], [3.306, 9.262, 6.271], [1.02, 9.027, 10.72], [5.129, 0.046, 9.654], [8.444, 2.309, 6.324], [2.504, 6.67, 25.514], [7.666, 5.687, 19.958], [2.499, 1.421, 25.517], [9.5, 4.429, 18.097], [6.001, 9.11, 25.573], [0.85, 3.491, 19.994], [4.248, 1.46, 23.563], [6.006, 8.038, 21.871], [9.502, 5.299, 24.043], [4.252, 2.713, 25.147], [0.753, 7.962, 25.145], [0.976, 1.83, 21.349], [7.75, 7.963, 25.144], [2.468, 0.258, 21.961], [9.53, 4.334, 20.244], [9.506, 8.09, 21.663], [7.751, 1.463, 23.562], [0.752, 2.712, 25.146], [0.862, 7.158, 21.302], [2.502, 9.111, 25.576], [10.343, 9.021, 15.349], [0.753, 4.184, 23.757], [0.748, 1.462, 23.561], [2.502, 3.862, 25.574], [9.5, 6.667, 25.515], [7.749, 6.712, 23.56], [4.391, 10.341, 19.989], [4.134, 1.538, 21.354], [6.0, 6.669, 25.515], [9.502, 3.858, 25.568], [2.352, 1.344, 19.778], [2.504, 0.049, 24.048], [6.76, 6.748, 18.278], [6.001, 1.42, 25.517], [6.001, 5.299, 24.044], [0.126, 6.179, 19.752], [9.434, 0.255, 21.914], [5.955, 4.136, 20.136], [6.086, 9.415, 20.392], [7.751, 9.436, 23.757], [6.002, 0.049, 24.047], [9.502, 9.107, 25.568], [6.002, 3.861, 25.572], [9.343, 9.626, 20.245], [4.249, 6.71, 23.558], [4.893, 6.625, 17.169], [5.99, 0.251, 21.962], [9.538, 2.797, 21.626], [5.907, 5.444, 21.838], [4.251, 4.184, 23.758], [4.251, 7.961, 25.145], [8.705, 7.047, 17.36], [3.016, 8.015, 15.198], [7.752, 2.713, 25.145], [2.712, 3.458, 19.138], [7.824, 6.949, 21.506], [4.252, 9.434, 23.758], [6.038, 2.755, 21.643], [3.343, 6.767, 18.419], [7.781, 1.706, 21.443], [9.503, 0.049, 24.045], [0.755, 9.435, 23.758], [2.502, 5.298, 24.045], [7.751, 4.185, 23.756], [2.869, 7.775, 20.307], [2.714, 2.668, 17.343], [7.943, 9.433, 14.554], [0.815, 9.028, 20.234], [4.91, 10.071, 14.636], [9.502, 1.417, 25.518], [0.75, 6.71, 23.56], [5.288, 7.5, 19.531], [4.8, 8.377, 16.084], [3.418, 0.48, 13.482], [8.871, 7.552, 12.728], [0.622, 3.325, 14.67], [1.046, 5.18, 14.195], [6.916, 9.366, 11.79], [2.542, 9.815, 19.466], [2.081, 5.189, 18.069], [2.987, 4.986, 14.223], [1.388, 10.319, 17.759], [9.434, 5.529, 21.933], [1.707, 8.991, 16.233], [7.846, 3.271, 17.498], [6.59, 8.678, 17.197], [8.466, 8.8, 16.388], [1.706, 2.169, 15.783], [6.419, 4.721, 18.091], [2.128, 0.271, 15.118], [1.391, 7.597, 17.692], [0.18, 6.15, 15.61], [4.32, 6.699, 21.415], [9.687, 9.215, 13.393], [7.772, 8.248, 19.81], [2.676, 2.904, 21.681], [2.46, 5.94, 21.96], [6.04, 8.848, 13.407], [0.146, 6.01, 17.618], [10.291, 0.951, 19.535], [4.066, 5.243, 19.775], [7.801, 3.089, 19.759], [4.584, 2.727, 19.625], [3.516, 8.9, 17.724], [7.587, 0.277, 20.008], [3.479, 2.418, 14.294], [5.936, 7.468, 14.744], [9.292, 9.922, 17.875]]}, "structure_after_r2SCAN": {"cell_angstrom": [10.5, 10.5, 31.0], "elements": "O O O O Si O O Si O O O Si O O Si O O Si O O O O O O O O O O Si O Si O Si O O Si O Si O O O O Si O Si O O Si O O Si Si Si O O Si O O O O O Si Si O Si Si O Si Si Si O O O O O O O O O O Hf Hf Hf Hf Hf O Hf O O Hf Hf O O O O O O O O Hf O O O Hf Hf O Hf O O Hf Hf O Hf O O Hf O O O O O O Hf O O Hf Hf Hf O O Hf Hf Hf O Hf O O O O O O O O O Sn Sn O O Sn O Sn O O O O Sn Sn O Sn Sn O O O O Sn Sn O O O Sn Sn O O O O O O O O O", "tags": "010000101011000010001100101101100111011101101010101010001111111000110110212121212221211122121222221122121221111222212111122112112111222211111221111111111111111111111111111111111111", "positions_angstrom": [[1.927, 1.31, 7.82], [9.086, 0.384, 12.11], [3.949, 4.829, 6.048], [0.362, 1.265, 5.699], [1.901, 1.433, 6.187], [4.692, 8.739, 5.564], [6.45, 6.573, 12.255], [2.369, 4.428, 6.178], [9.983, 1.909, 16.501], [0.579, 6.617, 7.622], [0.644, 5.962, 12.234], [5.378, 5.437, 11.758], [9.398, 4.539, 7.399], [5.057, 4.369, 8.249], [8.849, 8.543, 6.244], [2.846, 0.21, 5.672], [0.793, 9.161, 12.333], [0.757, 1.27, 8.936], [10.086, 7.746, 5.523], [2.122, 8.178, 6.043], [1.624, 1.271, 12.361], [8.684, 5.303, 11.574], [7.41, 8.107, 5.611], [7.438, 3.297, 8.625], [5.004, 2.573, 9.902], [5.612, 6.641, 6.858], [4.83, 7.966, 9.739], [4.005, 6.221, 11.391], [5.364, 5.053, 6.818], [-0.013, 3.464, 11.884], [3.459, 3.938, 13.297], [6.166, 9.104, 7.682], [8.04, 3.655, 7.148], [2.604, 3.629, 11.936], [0.091, 5.097, 9.737], [8.835, 8.413, 9.395], [9.86, 1.13, 8.131], [9.976, 0.843, 17.682], [6.988, 1.417, 10.902], [1.119, 2.451, 9.956], [2.357, 2.89, 5.625], [8.357, 9.935, 9.699], [7.97, 6.751, 11.654], [6.804, 4.389, 6.337], [1.354, 2.641, 11.551], [1.598, 4.3, 7.634], [2.332, 8.182, 10.483], [5.981, 8.136, 6.375], [4.642, 1.069, 12.101], [1.528, 5.65, 5.424], [5.378, 1.236, 10.688], [9.491, 1.085, 6.544], [6.008, 3.703, 9.344], [8.904, 10.156, 6.092], [3.611, 9.394, 7.87], [0.962, 7.053, 6.105], [4.983, 4.305, 12.863], [10.268, 8.161, 10.092], [7.877, 7.341, 10.142], [0.976, 10.415, 9.845], [6.193, 4.754, 10.549], [7.87, 10.592, 11.095], [3.804, 7.789, 10.993], [8.875, 8.168, 7.818], [4.966, 9.235, 8.761], [0.256, 5.11, 8.137], [4.15, 8.76, 12.246], [10.236, 4.967, 11.313], [3.306, 9.262, 6.271], [0.98, 9.039, 10.706], [5.101, 0.034, 9.671], [8.444, 2.309, 6.324], [1.977, 6.972, 25.194], [7.148, 5.908, 19.645], [1.973, 1.722, 25.197], [9.064, 4.647, 17.786], [5.475, 9.412, 25.253], [0.33, 3.766, 19.746], [3.722, 1.762, 23.243], [5.489, 8.339, 21.551], [8.976, 5.6, 23.723], [3.725, 3.015, 24.827], [0.226, 8.264, 24.825], [0.372, 2.087, 21.056], [7.224, 8.264, 24.824], [1.944, 0.524, 21.585], [9.017, 4.617, 19.961], [8.957, 8.376, 21.373], [7.224, 1.764, 23.242], [0.225, 3.014, 24.826], [0.32, 7.416, 21.024], [1.976, 9.412, 25.256], [9.996, 9.261, 15.213], [0.227, 4.486, 23.437], [0.221, 1.763, 23.241], [1.975, 4.163, 25.254], [8.974, 6.968, 25.195], [7.222, 7.014, 23.24], [3.874, 10.618, 19.679], [3.68, 1.795, 21.05], [5.473, 6.971, 25.195], [8.975, 4.16, 25.248], [1.829, 1.632, 19.5], [1.977, 0.35, 23.728], [6.299, 7.019, 17.98], [5.475, 1.722, 25.197], [5.475, 5.601, 23.724], [-0.398, 6.434, 19.441], [8.955, 0.57, 21.585], [5.443, 4.405, 19.848], [5.57, 9.674, 20.051], [7.225, 9.737, 23.437], [5.475, 0.351, 23.727], [8.976, 9.408, 25.248], [5.476, 4.162, 25.252], [8.825, 9.872, 19.939], [3.723, 7.012, 23.238], [4.453, 6.828, 16.919], [5.466, 0.55, 21.622], [8.984, 3.1, 21.335], [5.402, 5.746, 21.52], [3.725, 4.485, 23.438], [3.725, 8.263, 24.825], [8.267, 7.258, 17.072], [2.591, 8.12, 14.99], [7.225, 3.015, 24.826], [2.216, 3.777, 18.948], [7.296, 7.215, 21.2], [3.725, 9.735, 23.438], [5.56, 3.064, 21.345], [2.884, 7.04, 18.141], [7.268, 1.954, 21.139], [8.977, 0.35, 23.725], [0.229, 9.737, 23.438], [1.975, 5.6, 23.725], [7.224, 4.487, 23.436], [2.358, 8.051, 20.026], [2.259, 2.878, 17.2], [7.644, 9.706, 14.325], [0.29, 9.282, 19.977], [4.622, 10.196, 14.502], [8.975, 1.718, 25.198], [0.224, 7.011, 23.24], [4.783, 7.748, 19.232], [4.396, 8.552, 15.806], [3.221, 0.717, 13.425], [8.741, 7.624, 12.766], [0.424, 3.684, 14.574], [0.979, 5.515, 14.102], [6.882, 9.449, 11.684], [2.023, 10.058, 19.244], [1.61, 5.437, 17.805], [2.896, 5.193, 14.151], [0.924, 10.576, 17.542], [8.94, 5.838, 21.608], [1.356, 9.216, 16.036], [7.423, 3.57, 17.278], [6.155, 8.941, 17.003], [8.031, 9.023, 16.134], [1.334, 2.35, 15.599], [5.978, 4.918, 17.732], [1.852, 0.48, 15.009], [0.959, 7.856, 17.498], [-0.125, 6.445, 15.369], [3.812, 6.996, 21.13], [9.527, 9.345, 13.237], [7.261, 8.478, 19.496], [2.175, 3.163, 21.31], [1.944, 6.203, 21.63], [5.878, 9.014, 13.251], [-0.298, 6.285, 17.343], [9.782, 1.236, 19.248], [3.589, 5.494, 19.492], [7.31, 3.306, 19.401], [4.096, 2.975, 19.346], [3.078, 9.153, 17.436], [7.08, 0.52, 19.706], [3.293, 2.598, 14.27], [5.751, 7.672, 14.653], [8.816, 10.162, 17.624]]}, "run_times": ["melt and quench of 2 cells with the learned potential PET-MAD, 64 runs (180 atoms): 2,368 to 6,278 s each on 4 vCPUs (AMD EPYC, Intel Xeon).", "r²SCAN relaxation, 126 runs (180 atoms): 95 to 953 s each on 16 vCPUs (AMD EPYC, Intel Xeon).", "HSE06 single point, 4 runs (180 atoms): 495 to 912 s each on 16 vCPUs (AMD EPYC, Intel Xeon)."]}